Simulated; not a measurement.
{"formula": "C6H14CuN4O12", "space_group": "P-1", "property": "band gap", "method": {"name": "HSE06, without phonons or spin–orbit coupling", "program": "dft", "known_error": "In our tests on nine magnetic oxides of copper, HSE06's gap was always wider than the measured one, by 1.4 eV on average."}, "notes": ["The least direct gap is taken within one spin.", "HSE06's band edges were sought on its k-mesh, at points where the ground state's bands lie at or near their edges, and where its own levels pointed to a narrower gap. So a place that symmetry doesn't fix is usually taken from those bands, and is only rough.", "Excitations within a partly filled d shell can absorb light far below this gap.", "Coordinates of k are in the reciprocal axes of the conventional cell.", "The remaining notes are on the crystal's structure and ground state.", "r²SCAN binds monovalent Cu in oxides too weakly against divalent Cu and the metal, by about 0.1 eV for each Cu atom in our test against measurement. So it makes Cu₂O unstable against CuO and Cu, though the real one is stable.", "r²SCAN+rVV10 can choose the wrong magnetic order, or give one to a crystal that really has none."], "caution": "The crystal's structure or ground state is in some doubt; see the notes after the results.", "structure": {"cell": {"a": 5.203, "b": 6.568, "c": 10.096, "alpha": 74.99, "beta": 84.83, "gamma": 72.31}, "sites": [["Cu", "1a", 0, 0, 0], ["C", "2i", 0.0505, 0.6822, 0.254], ["C", "2i", 0.238, 0.167, 0.7306], ["C", "2i", 0.3805, 0.8541, 0.4329], ["O", "2i", 0.1148, 0.1904, 0.0879], ["O", "2i", 0.149, 0.5241, 0.3498], ["O", "2i", 0.1671, 0.735, 0.1397], ["O", "2i", 0.2132, 0.9981, 0.3533], ["O", "2i", 0.3027, 0.4455, 0.8886], ["O", "2i", 0.3373, 0.004, 0.8216], ["N", "2i", 0.3272, 0.7682, 0.5633], ["N", "2i", 0.3544, 0.237, 0.6089], ["H", "2i", 0.1377, 0.8283, 0.5999], ["H", "2i", 0.2123, 0.2823, 0.0194], ["H", "2i", 0.223, 0.115, 0.1709], ["H", "2i", 0.2097, 0.5982, 0.8888], ["H", "2i", 0.2335, 0.3682, 0.5418], ["H", "2i", 0.4775, 0.66, 0.6258], ["H", "2i", 0.4978, 0.4197, 0.878]], "relaxed_in": "r²SCAN+rVV10", "starting_structure": "a measured one from the Crystallography Open Database"}, "values": {"band_gap_eV": 4.28, "gap_type": "indirect, but nearly direct", "valence_top_at": "zone-boundary point k = (0.5, 0, 0.5)", "conduction_bottom_at": "near k = (−0.28, 0.39, 0.42)", "least_direct_gap_eV": 4.29, "least_direct_gap_at": "near k = (0.34, −0.36, 0.15)", "sizes_of_the_largest_moments_within_atomic_spheres_μB": {"Cu": 0.79}}, "ground_state": {"method": "r²SCAN+rVV10", "program": "dft", "energy_above_hull_meV_per_atom": 70, "band_gap_eV": 1.68, "magnetic_order": "ferromagnetic", "kind_of_order_is_decided_in_this_method": false}, "notes_on_the_results": {"notes": ["Both edges belong to the minority spin.", "The remaining notes are on the crystal's structure and ground state.", "Its volume ends 5% smaller than in the measured structure from which it began. The calculation leaves out thermal and zero-point expansion.", "The magnetic order is undecided, since the lowest states are too close to rank with confidence."]}, "run_times": {"this_property": ["HSE06 single point with band energies (37 atoms, 24 k-points, bands at 8 k-points, spin-polarised): 39 s on 16 vCPUs (AMD EPYC)."]}}